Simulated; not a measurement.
{"fragment": "O2", "formula": "O2", "face": "Ni₂Al₃(10-11)", "about": "Part of a network of reactions for the thermal atomic layer deposition of Ni2Al3 on itself. The slab was cut from the crystal at rev-vdW-DF2's lattice (a = 4.023, c = 4.895 Å), and is 8.5 Å thick, with its lowest 56% of atoms held and Al outermost. In rev-vdW-DF2 it had the lowest surface energy of 27 endings of 9 low-index faces that aren't polar, each in its smallest cell, at chemical potentials midway between those of the film's equilibria with its two neighbouring solids. In rev-vdW-DF2's tests of this slab with Cl, CO and an adatom, a finer k-mesh than the energies' moved an energy of adsorption by up to 0.01 eV (0.9%), a wider cell (where the site was the same) by 0.01 eV (0.9%), and more held layers by 0.04 eV (2.9%), where the percentages are of those energies' mean size.", "method": "Plane-wave PAW DFT. rev-vdW-DF2 made the structures and vibrations, from starts that learned potentials proposed, and r²SCAN+rVV10, optB88-vdW and RPBE are single points on those structures. optB88-vdW is close kin to rev-vdW-DF2, so their agreement shows little, and RPBE has no dispersion, so it binds large fragments too weakly. A star marks what is adsorbed. Each fragment is alone in its cell on a clean face, where a film that grows is crowded and rough. Energies are electronic, with no zero-point energy unless they say so. The slab is Al60Ni30, with its lowest 50 atoms held, in a cell of 1.21 nm² by 22.5 Å, with a dipole correction. Its k-mesh is 2×2 shifted for structures and 3×3 for energies, which are extrapolated from a Gaussian smearing of 0.2 eV. Each energy had a search for lower electronic states. rev-vdW-DF2's also tested for a magnet, and the other methods have spin only where it found one. Free molecules and solids were relaxed in rev-vdW-DF2 too, in cells and meshes of their own, and each method has one cutoff for them and the slab. Atoms count as bonded within 1.22 times the sum of their covalent radii plus 0.1 Å, and hollows of different stacking aren't told apart. Wavenumbers are with the slab held still, so by the reduced mass the stretch of a bond to one of its atoms is too low, by up to about half where that atom is much the lighter.", "search": "The learned potential PET-MAD relaxed 40 starts, which were made by bringing the free molecule down onto the face, and as that could put its centre on the slab, 24 more that were docked. It then tried 16 changes to the lowest. Another learned potential relaxed 48 more starts. DFT relaxed 4 of the proposed structures.", "known_errors": ["Against 9 binding energies of H, O and small molecules on Ru, Rh and Ir, derived from measurements, the mean absolute error was 0.33 eV (29% of the mean size) in rev-vdW-DF2, 0.49 (43%) in r²SCAN+rVV10, 0.33 (29%) in optB88-vdW and 0.29 (25%) in RPBE. In rev-vdW-DF2, all of them were too strong. RPBE's error is mostly that of NH₃ and two alkanes, which it binds too weakly or not at all. In rev-vdW-DF2, 7 differences between them of over 0.2 eV (0.61 on average) were 25% off, and 100% had the right sign. So rev-vdW-DF2 missed our pass mark (0.2 eV and 25%, with differences under 50% off and 85% right in sign). Trends between faces are barely tested. No measured case had a halogen, a precursor or a large ligand, or was on Mo or a compound.", "A random 75 early fragments were searched again, about three times as hard and from another seed. In rev-vdW-DF2 that found a state over 0.1 eV lower (3% of a mean formation energy) in 6 of them, by at most 0.8 eV. The larger ones among them had had about 50 to 65 starts on PET-MAD, where later ones have 112."], "first_starts_that_became_something_else_on_PET-MAD": {"2 O*": 34}, "adsorption_energy_eV": {"reaction": "O2(g) → O2*", "unpaired_electrons_in_the_gas": 2, "rev-vdW-DF2": -3.95, "r²SCAN+rVV10": -3.88, "optB88-vdW": -4.12, "RPBE": -3.3, "range": "0.82 eV, 22% of their mean size (0.24 eV without RPBE)", "signs": "agree"}, "formation_energy_eV": {"reaction": "2 H2O(g) → O2* + 2 H2(g)", "rev-vdW-DF2": 0.9, "r²SCAN+rVV10": 1.08, "optB88-vdW": 0.65, "RPBE": 1.43, "range": "0.78 eV, 77% of their mean size (0.43 eV without RPBE)", "signs": "agree"}, "desorption": {"about": "Whole, by detailed balance with an ideal gas, assuming that every collision sticks with no barrier, on 15 sites a nm². It may react sooner. The adsorbate's atoms vibrate harmonically on a rigid slab, with imaginary modes and those under 50 cm⁻¹ raised to that, which understates the entropy of what is loosely bound.", "°C": [200, 300, 400], "rev-vdW-DF2_zero_point_change_on_adsorbing_eV": 0.03, "free_energy_of_adsorption_at_10_Pa_eV": {"rev-vdW-DF2": [-2.74, -2.5, -2.25], "r²SCAN+rVV10": [-2.68, -2.43, -2.18], "optB88-vdW": [-2.91, -2.67, -2.42], "RPBE": [-2.09, -1.84, -1.6]}, "log10_rate_constant_per_s": {"rev-vdW-DF2": [-25.1, -17.8, -12.8], "r²SCAN+rVV10": [-24.3, -17.2, -12.3], "optB88-vdW": [-26.9, -19.3, -14.1], "RPBE": [-18.1, -12.1, -7.9], "range": [8.8, 7.2, 6.2], "range_without_RPBE": [2.6, 2.1, 1.8]}}, "in_rev-vdW-DF2": {"bonded": "O to 2 Al; O to 1 Al", "bonds_to_the_slab_Å": {"O1–Al(s)": [1.87, 2.03], "O2–Al(s)": [1.85]}, "own_bonds_Å": {"O1–O2": 1.53}, "bader_charge_e": -1.78, "bader_charges_e": {"O1": -0.97, "O2": -0.8}, "work_function_eV": {"clean": 3.87, "with_it": 4.28}, "largest_move_of_a_slab_atom_Å": 0.47, "wavenumbers_cm-1": "122 205 313 426 463 555", "poses_and_their_eV_above_it_on_the_structures_mesh": [["O to 2 Al; O to 1 Al", 0.0], ["O to 1 Al (×2)", 0.06]], "structure_Å": "O1 0.00 0.00 1.43; O2 -1.49 0.06 1.76; Al(s) 0.62 -1.49 0.20; Al(s) 0.23 1.26 0.06; Al(s) -2.48 0.30 0.21"}, "doubts": ["Some of these results are doubtful; see the notes after them."], "notes_on_the_results": {"doubts": ["In DFT 2 of its 4 starts didn't stay whole, and the lowest of those became 2 O*, so this minimum may be a high and short-lived one, whose energy is no guide to how strongly the face binds it."]}, "run_times": ["a search for a fragment's poses with the learned potential PET-MAD (92 atoms): 337 s on 16 vCPUs (AMD EPYC).", "relaxations with a learned potential, and not DFT (92 atoms): 6 s on one shared H100.", "rev-vdW-DF2 relaxation of a slab, 5 runs (90 to 92 atoms): 31 to 356 s each on 16 vCPUs (AMD EPYC, Intel Xeon).", "rev-vdW-DF2 single point on a slab, with a search for lower electronic states, 4 runs (90 to 92 atoms): 27 to 448 s each on 16 vCPUs (AMD EPYC, Intel Xeon).", "r²SCAN+rVV10 single point on a slab, with a search for lower electronic states, 2 runs (90 to 92 atoms): 115 to 139 s each on 16 vCPUs (AMD EPYC).", "optB88-vdW single point on a slab, with a search for lower electronic states, 2 runs (90 to 92 atoms): 38 to 90 s each on 16 vCPUs (AMD EPYC, Intel Xeon).", "RPBE single point on a slab, with a search for lower electronic states, 2 runs (90 to 92 atoms): 39 to 76 s each on 16 vCPUs (AMD EPYC, Intel Xeon).", "rev-vdW-DF2 force constants of an adsorbate by finite differences in the DFT code (92 atoms): 379 s on 16 vCPUs (AMD EPYC)."]}